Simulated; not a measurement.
{"formula": "SrLa2Cr2O7", "space_group": "I4/mmm", "property": "dielectric response", "method": {"name": "r²SCAN+U (U = 1 eV on Cr) finite displacements for the vibrations and the Born charges, by forces and Berry phases, and HSE06 perturbation theory for the electronic permittivity, at 0 K, in its magnetic order and averaged over that order's domains", "program": "dft", "known_error": "In our tests of this method on magnetic insulators in which HSE06 gave a value, most of them with a U, the electronic permittivity was typically 5% from the measured one (12 crystals, whose mean errors reached 10%), and the static one typically 7% (15, many measured at room temperature, whose mean errors reached 21%)."}, "notes": ["Perturbation theory here doesn't take r²SCAN with spin, so the electronic permittivity is HSE06's, on the same structure.", "The indices and the reflectance, at normal incidence, hold well below the gap and above the vibrations, and the polarisability is by Clausius and Mossotti's relation. A single permittivity is a mean over directions, and the single index and the reflectance follow from the mean electronic permittivity. The principal indices are listed lowest first, and the birefringence is their spread.", "Tensors have x along a and y in the plane of a and b, and a Born tensor is that of the atom at its site's listed position, with a row for each direction of the field. An element's sites are numbered in the structure's order.", "The listed frequencies are harmonic, at Γ and transverse, with each degenerate set given once. Stability away from Γ wasn't calculated.", "The remaining notes are on the crystal's structure and ground state.", "In our tests on oxides, the gap in r²SCAN with a U missed measured ones by 0.5 eV on average, and was about as often too wide as too narrow.", "r²SCAN+U can choose the wrong magnetic order, or give one to a crystal that really has none."], "values": {"static_permittivity": 21.8, "electronic_permittivity": 4.6, "ionic_permittivity": 17.2, "refractive_index": 2.15, "principal_refractive_indices": [2.133, 2.133, 2.17], "birefringence": 0.037, "reflectance_below_the_gap": 0.133, "electronic_polarisability_Å3_per_formula_unit": 19.9, "static_permittivity_tensor": [[23.2, 0, 0], [0, 23.2, 0], [0, 0, 19.0]], "electronic_permittivity_tensor": [[4.55, 0, 0], [0, 4.55, 0], [0, 0, 4.71]], "born_charges_e": [{"site": "Sr", "mean": 2.72, "tensor": [[2.66, 0, 0], [0, 2.66, 0], [0, 0, 2.85]]}, {"site": "La", "mean": 4.07, "tensor": [[4.0, 0, 0], [0, 4.0, 0], [0, 0, 4.22]]}, {"site": "Cr", "mean": 3.52, "tensor": [[3.53, 0, 0], [0, 3.53, 0], [0, 0, 3.51]]}, {"site": "O1", "mean": -2.5, "tensor": [[-1.63, 0, 0], [0, -1.63, 0], [0, 0, -4.23]]}, {"site": "O2", "mean": -2.61, "tensor": [[-2.2, 0, 0], [0, -2.2, 0], [0, 0, -3.45]]}, {"site": "O3", "mean": -2.55, "tensor": [[-3.64, 0, 0], [0, -2.2, 0], [0, 0, -1.8]]}], "infrared_active_frequencies_cm-1": [84, 150, 153, 205, 228, 281, 353, 380, 499, 607, 716], "permittivity_that_each_adds": [0.23, 9.33, 1.86, 0.16, 0.12, 0.01, 2.44, 1.79, 0.2, 0.93, 0.09], "other_optical_frequencies_cm-1": [84, 168, 179, 270, 286, 312, 320, 378, 448, 505, 607], "highest_polar_longitudinal_frequency_cm-1": 765}, "structure": {"cell": {"a": 3.894, "c": 20.166}, "sites": [["Sr", "2a", 0, 0, 0], ["La", "4e", 0, 0, 0.1798], ["Cr", "4e", 0, 0, 0.4041], ["O", "2b", 0, 0, 0.5], ["O", "4e", 0, 0, 0.2984], ["O", "8g", 0, 0.5, 0.1019]], "relaxed_in": "r²SCAN+U (U = 1 eV on Cr)", "starting_structure": "a guess, made by putting other elements into a known structure and scaling its cell"}, "ground_state": {"method": "r²SCAN+U", "program": "dft", "energy_above_hull_meV_per_atom": 18, "magnetic_order": "antiferromagnetic"}, "notes_on_the_results": {"notes": ["Of the 17.2 that the ions add to the mean permittivity, 9.33 comes from the vibration at 150 cm⁻¹ (kinetic energy 46% O, 26% La and 20% Cr), 2.44 from that at 353 cm⁻¹ (64% O and 27% Cr) and 1.86 from that at 153 cm⁻¹ (80% Sr and 13% O). The lowest vibration that adds 0.1 or more is at 84 cm⁻¹ (77% Sr and 22% La), and adds 0.23. The polar vibrations' mean frequency, weighted by what each adds and taken over inverse squares, is 174 cm⁻¹.", "The lowest optical vibration's kinetic energy is 77% Sr and 22% La, and the highest one's 93% O.", "The structure's symmetry forbids piezoelectricity.", "For comparison, the crystal was relaxed again and calculated wholly in PBEsol, with a U of 2.8 eV on Cr. Its volume there is 1.9% smaller. Its gap on the k-mesh is then 1.86 eV. That gives a mean electronic permittivity of 5.57 and a static one of 23.8, with the lowest vibration at 77 cm⁻¹. That relaxation, and any run in PBEsol with phonons or Berry phases, count in this record's times, but not in its values."]}, "run_times": {"this_property": ["r²SCAN+U finite-difference Γ-point phonons with their ground state (24 atoms, 48 k-points, spin-polarised): 12 min on 16 vCPUs (Intel Xeon).", "r²SCAN+U single point with Berry-phase polarisation, 17 runs (24 atoms, 6×6×6 k-mesh, spin-polarised): 34 s to 5.5 min each on 16 vCPUs (Intel Xeon), summing to 37 min.", "HSE06 single point (24 atoms, 20 k-points, spin-polarised): 1.7 min on 16 vCPUs (Intel Xeon).", "HSE06 DFPT permittivity and Born charges with their ground state (24 atoms, 20 k-points, further k-points of its own for the field's response, spin-polarised): 6.5 min on 32 vCPUs (Intel Xeon).", "PBEsol+U single point (24 atoms, 36 k-points, spin-polarised): 26 s on 4 vCPUs (AMD EPYC).", "PBEsol+U single point (24 atoms, 189 k-points, spin-polarised): 13 s on 16 vCPUs (AMD EPYC).", "PBEsol+U relaxation (24 atoms, 36 k-points, spin-polarised, 6 steps): 12 s on 16 vCPUs (AMD EPYC).", "PBEsol+U single point with band energies, 2 runs (24 atoms, 189 k-points, spin-polarised): 13 s (bands at 9 k-points) and 25 s (bands at 44 k-points) on 16 vCPUs (AMD EPYC).", "PBEsol+U DFPT Γ-point phonons, permittivity and Born charges with their ground state (24 atoms, 75 k-points, further k-points of its own for the field's response, spin-polarised): 3.7 min on 16 vCPUs (Intel Xeon).", "Together these used 18 vCPU-hours."]}}